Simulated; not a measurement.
{"formula": "LuCuOS", "space_group": "P4/nmm", "property": "refractive index and optical absorption", "method": {"name": "r²SCAN by independent particles, moved to HSE06's gap, without excitons, local fields, phonons or spin–orbit coupling", "program": "dft", "known_error": "In our tests on 54 crystals with direct gaps over 1.2 eV, it missed the refractive index measured below the gap by 3% on average, while Abbe numbers were about a quarter too high, and absorption near the edge was often only half the measured."}, "notes": ["r²SCAN puts lutetium's filled 4f level too high, so it may form the valence top here or mix into it, where a real crystal's doesn't.", "The onsets share the error of HSE06's gap. In our tests on 80 compounds of Cu or Ag, HSE06 missed the measured gap by 0.35 eV on average, and was usually too narrow.", "The remaining notes are on the crystal's structure and ground state.", "r²SCAN puts Cu's and Ag's filled d levels too high, so such a compound's gap is typically 0.6 to 1.1 eV too narrow, and can close."], "structure": {"origin_choice": 2, "cell": {"a": 3.743, "c": 8.31}, "sites": [["Lu", "2c", 0.25, 0.25, 0.3662], ["Cu", "2a", 0.75, 0.25, 0], ["O", "2b", 0.75, 0.25, 0.5], ["S", "2c", 0.25, 0.25, 0.8208]], "relaxed_in": "r²SCAN", "starting_structure": "a calculated one from the Open Quantum Materials Database"}, "values": {"refractive_index_at_long_wavelengths": 2.52, "electronic_permittivity": 6.34, "refractive_index_at_589_nm": 2.66, "refractive_index_at_589_nm_by_polarisation": {"across c": 2.7, "along c": 2.56}, "birefringence_at_long_wavelengths": 0.095, "birefringence_at_589_nm": 0.139, "abbe_number": null, "onset_of_direct_absorption_at_1_per_μm_eV": 2.57, "onset_above_band_gap_eV": 0.04, "onset_of_direct_absorption_at_10_per_μm_eV": 3.95, "direct_absorption_at_589_nm_per_μm": 0, "efficiency_of_an_ideal_solar_cell_0.5_μm_thick_by_direct_absorption_percent": 10.5}, "ground_state": {"method": "r²SCAN", "program": "dft", "energy_above_hull_meV_per_atom": 61, "magnetic_order": "none"}, "notes_on_the_results": {"notes": ["Every transition is moved up by 0.78 eV, which makes the least direct gap 2.53 eV, as in HSE06. That is also its band gap.", "The transition across r²SCAN's least direct gap, at Γ, is allowed: its Kane energy 2|p|²/m is 2.03 eV, as a mean over polarisations (3.1 across c and 0.00 along c). That is summed over the 2 transitions within about 0.03 eV of the lowest.", "Some polarisation reaches 1 per μm at 2.55 eV, and at 3.17 eV all of them do, a spread of 0.62 eV. By axis, it is first reached at 2.55 eV across c and 3.17 eV along c.", "Up to 10 eV, the mean ε₂, smoothed by 0.1 eV, has 5 peaks, of which the lowest in energy and the most prominent are 7.7 at 5.5 eV, 7.6 at 6.3 eV, 9.6 at 7.5 eV and 7.4 at 9.4 eV.", "The mean index rises by 0.1699 from 656 to 486 nm, for an Abbe number of 9.8, which doesn't count, since the crystal absorbs at or near those wavelengths.", "Sunlight (AM1.5G) offers 5.9 mA/cm² above the band gap of 2.53 eV, of which a film 500 nm thick on a mirror, with no reflection at its front, absorbs 5.1. With only the radiative loss of a perfect absorber with that gap, a film's efficiency would be 10.5%."]}, "run_times": {"this_property": ["HSE06 single point with band energies (8 atoms, 72 k-points, bands at 1 k-point): 11 s on 16 vCPUs (Intel Xeon).", "r²SCAN single point with independent-particle optics (8 atoms, 144 k-points, 92 bands, k·p interpolation between the k-points): 41 s on 4 vCPUs (Intel Xeon).", "r²SCAN single point with independent-particle optics (8 atoms, 144 k-points, 1 k-point for the optics, 23 empty bands): 15 s on 4 vCPUs (Intel Xeon).", "Together these used 6.7 vCPU-minutes."]}}